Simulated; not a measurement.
{"formula": "Ti3Pd2Pt", "space_group": "P4/mmm", "property": "relaxed structure and formation energy", "method": {"name": "r²SCAN", "program": "dft", "known_error": "On alloys and other crystals with few anions or none in our tests, it missed measured formation enthalpies by 0.05 eV per atom and volumes by 1.5% on average. Its competing phases and elements may have used any of our builds. Put on one zero, their energies agreed within 0.13 meV per atom in nine of ten, but about one magnetic run in fifty ended in another state."}, "notes": ["A learned potential took the relaxation's first steps, and DFT finished it. No distortion of lower symmetry was looked for, except any that an order of spins or orbitals brings, so the crystal may be unstable against one.", "The values with spin–orbit coupling rest on a further run, with no atom moved and the spins started along c. All the others leave it out.", "The hull is built from a list of measured and predicted phases of these elements, in the same method. Most of those were relaxed by a learned potential and then loosely by DFT, which in a few left the potential's cell as it was.", "In our tests the cohesive energies of 22 transition metals missed by 0.4 eV per atom on average, and a compound carries its elements' errors in proportion.", "The states at the Fermi level are averaged over about 0.1 eV.", "A label such as Ti1 counts that element's sites, in the structure's order.", "The formation energy is relative to ω-Ti (lower in r²SCAN than its usual form), fcc Pd (ferromagnetic in r²SCAN, unlike the real metal; the moments lower that metal by about 10 meV per Pd atom) and fcc Pt.", "Our list of phases has no other structure of this formula, so none was compared.", "r²SCAN can give a metal moments that are too large, or that the real one lacks, and can choose the wrong order."], "caution": "Some of these results are doubtful; see the notes after them.", "values": {"formation_energy_eV_per_atom": -0.694, "energy_above_hull_meV_per_atom": 37, "cohesive_energy_eV_per_atom": 5.35, "band_gap_eV": 0.0, "states_at_fermi_level_per_eV_per_atom": 0.73, "unenhanced_sommerfeld_coefficient_mJ_per_K2_per_mol_of_atoms": 1.73, "density_g_per_cm3": 9.9, "volume_Å3_per_atom": 15.41, "magnetic_order": "antiferromagnetic", "kind_of_order_is_decided_in_this_method": false, "net_moment_μB_per_formula_unit": 0.0, "formation_energy_with_spin_orbit_eV_per_atom": -0.691, "band_gap_with_spin_orbit_eV": 0.0, "states_at_fermi_level_with_spin_orbit_per_eV_per_atom": 0.73, "dimensions_of_bonding": 3, "is_polar": false, "nearest_neighbours_Å": {"Ti–Pd": 2.77, "Ti–Pt": 2.77}, "neighbours": {"Ti1": "8 Pd at 2.77 Å and 4 Ti at 2.83 Å [cuboctahedron]", "Ti2": "4 Pt at 2.77 Å, 4 Pd at 2.79 Å and 4 Ti at 2.83 Å [cuboctahedron]", "Pd": "8 Ti (4 at 2.77 and 4 at 2.79 Å) and 4 Pd at 2.83 Å [cuboctahedron]", "Pt": "8 Ti at 2.77 Å and 4 Pt at 2.83 Å [cuboctahedron]"}, "shortest_distances_of_other_pairs_Å": {"Pd–Pt": 3.87}, "lowest_mixture_of_other_formulas": [{"formula": "TiPd2", "space_group": "Immm", "share_of_atoms": 0.429, "formation_energy_eV_per_atom": -0.649, "structure_is_from": "the Materials Project"}, {"formula": "Ti5PdPt2", "space_group": "P-4m2", "share_of_atoms": 0.381, "formation_energy_eV_per_atom": -0.756, "structure_is_by_analogy": true}, {"formula": "Ti5Pt3", "space_group": "P-4m2", "share_of_atoms": 0.191, "formation_energy_eV_per_atom": -0.866, "structure_is_by_analogy": true}], "energy_above_that_mixture_meV_per_atom": 37}, "structure": {"cell": {"a": 2.826, "c": 11.581}, "sites": [["Ti", "1a", 0, 0, 0], ["Ti", "2g", 0, 0, 0.3343], ["Pd", "2h", 0.5, 0.5, 0.1659], ["Pt", "1d", 0.5, 0.5, 0.5]], "relaxed_in": "r²SCAN", "before_relaxation": {"source": "a calculated one from the Alexandria database", "space_group": "P4/mmm", "cell": {"a": 2.844, "c": 11.562}, "sites": [["Ti", "1a", 0, 0, 0], ["Ti", "2g", 0, 0, 0.3343], ["Pd", "2h", 0.5, 0.5, 0.166], ["Pt", "1d", 0.5, 0.5, 0.5]]}}, "notes_on_the_results": {"notes": ["The magnetic order is undecided, since the lowest states are too close to rank with confidence."]}, "run_times": {"relaxation_and_ground_state": ["The learned potential PET-MAD, first guess at the structure, which DFT may not use (6 atoms): 14 s on 4 vCPUs (AMD EPYC).", "r²SCAN single point, 17 runs: from 8 s (6 atoms, 324 k-points, light settings) to 49 s (6 atoms, 1,296 k-points, spin-polarised) on 4 vCPUs (AMD EPYC), summing to 5.9 min.", "r²SCAN single point (12 atoms, 648 k-points, spin-polarised): 17 s on 16 vCPUs (AMD EPYC).", "r²SCAN relaxation, 4 runs (spin-polarised): from 12 s (6 atoms, 392 k-points, 6 steps) to 26 s (12 atoms, 648 k-points, 4 steps) on 16 vCPUs (AMD EPYC), summing to 72 s.", "r²SCAN single point, 4 runs (12 atoms, spin-polarised, light settings): from 63 s to 2.1 min (both of those: 196 k-points) on 4 vCPUs (AMD EPYC), summing to 6.1 min.", "r²SCAN single point with band energies (12 atoms, 648 k-points, bands at 147 k-points, spin-polarised): 30 s on 16 vCPUs (AMD EPYC).", "r²SCAN single point with density of states (12 atoms, 100 k-points, 800-point k-mesh for the density of states, spin-polarised): 17 s on 16 vCPUs (AMD EPYC).", "r²SCAN+SOC single point with density of states (12 atoms, 100 k-points, 800-point k-mesh for the density of states): 52 s on 16 vCPUs (AMD EPYC).", "Together these used 99 vCPU-minutes."]}}